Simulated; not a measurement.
{"formula": "La2MnPt3Sb4", "space_group": "P-4m2", "property": "Bader charges", "method": {"name": "r²SCAN, with Bader's analysis of the density", "program": "our DFT code", "known_error": "In our tests on over 100 crystals, our DFT code's and VASP's mean charges of an element differed by 0.01 e in the median, and by about 0.3 e at most, in perchlorates, where our DFT code's match a calculation with all the electrons."}, "notes": ["Sites are numbered by element in the order of the structure's list, and are given only where an element's atoms differ by 0.05 e or more.", "A Bader charge is not an oxidation state: in a salt it's usually smaller, and in an alloy it also counts how the atoms share the space.", "Our own script averages the atoms' charges, and gives any maximum of the density on a bond between two like atoms of a non-metal or metalloid to those atoms.", "Electrons between the atoms, as in an electride, count as an atom's unless the density has a maximum there.", "The values leave out spin–orbit coupling.", "The remaining notes are on the crystal's structure and ground state.", "r²SCAN can give a metal moments that are too large, or that the real one lacks, and can choose the wrong order."], "values": {"mean_charges_e": {"La": 1.62, "Mn": 0.57, "Pt": -1.22, "Sb": -0.04}, "charges_of_unlike_sites_e": {"Pt1": -1.16, "Pt2": -1.25, "Sb1": 0.29, "Sb2": 0.3, "Sb3": -0.38}, "mean_basin_volumes_Å3": {"La": 23.4, "Mn": 14.9, "Pt": 25.1, "Sb": 23.7}}, "structure": {"cell": {"a": 4.624, "c": 10.834}, "sites": [["La", "2g", 0, 0.5, 0.2468], ["Mn", "1a", 0, 0, 0], ["Pt", "1b", 0.5, 0.5, 0], ["Pt", "2g", 0, 0.5, 0.6257], ["Sb", "1c", 0.5, 0.5, 0.5], ["Sb", "1d", 0, 0, 0.5], ["Sb", "2g", 0, 0.5, 0.8679]], "relaxed_in": "r²SCAN", "starting_structure": "a calculated one from the Alexandria database"}, "ground_state": {"method": "r²SCAN", "program": "our DFT code", "energy_above_hull_meV_per_atom": 119, "magnetic_order": "antiferromagnetic"}, "run_times": {"this_property": ["Our DFT code, r²SCAN single point with Bader charges (20 atoms, 256 k-points, spin-polarised): 1.7 min on 16 vCPUs (Intel Xeon)."]}}